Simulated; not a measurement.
{"property": "how strain changes a point defect's energies", "host": "fcc Ir", "formula": "Ir", "defect": "Ga on a site of Ir", "symbol": "Ga_Ir", "method": "Plane-wave PAW DFT, in a supercell of 108 sites with 6×6×6 k-points, Methfessel–Paxton smearing of 0.2 eV and the defect's own symmetry, at 0 K and without vibrations, dispersion or spin–orbit coupling. It started on that site and was rattled and relaxed, and no other site was searched. PBEsol relaxed the atoms to 0.005 eV/Å without strain, and to 0.01 at each strain of the series. r²SCAN and RPBE each moved the atoms again, without strain. Each method has its own lattice and elastic constants, and its cutoff's middle is 390 eV in PBEsol, 570 eV in r²SCAN and 390 eV in RPBE. Each relaxed cell was searched for lower electronic states of that symmetry. A strained one starts from the unstrained structure and magnetic order, so another form may come lower under strain. Dipoles come from the stress less the perfect supercell's, averaged over the defect's own symmetry.", "known_error": "On about 4×4×4 k-points the main method (PBEsol, or RPBE in Fe, Co and Ni) missed 63 measured volumes of solutes and vacancies in elemental metals by just over 25% of their mean size on average, with every clear sign right, which narrowly fails a mark that was set beforehand. It was worst in iron and for both vacancies that were checked, whose contractions came out about twice the measured ones. No compound was checked. The series' departures from straight lines depend on the k-mesh, and are unsure.", "definitions": "Strain and stress are positive in tension. The conventional cell's a lies along x and its b in the plane of x and y, and tensors are listed as xx, yy, zz, yz, xz and xy. The elastic dipole is minus the formation energy's slope in the strain, with the atoms' chemical potentials fixed. The relaxation volume is that energy's slope in the pressure, where 1 Å³ is 6.24 meV/GPa. It's the crystal's change of volume at a fixed number of sites. An atom's listed neighbours are only its nearest, and may leave out bonds that are over about a tenth longer. Under biaxial strain the crystal is a film on the named plane with a free face, and under uniaxial stress a bar along the named direction with free sides, both by linear elasticity.", "notes": [], "host_crystal": {"space_group": "Fm-3m", "a_b_c_Å": {"PBEsol": [3.83, 3.83, 3.83], "r²SCAN": [3.845, 3.845, 3.845], "RPBE": [3.886, 3.886, 3.886]}, "volume_per_atom_Å3": {"PBEsol": 14.05, "r²SCAN": 14.21, "RPBE": 14.67}, "bulk_modulus_GPa": {"PBEsol": 387, "r²SCAN": 378, "RPBE": 332}, "elastic_constants_in_PBEsol_GPa": {"C11": 649, "C12": 257, "C44": 286}}, "structure_in_PBEsol": {"point_group_within_0.04_Å": "m-3m", "in_words": "One Ga has 12 Ir at 2.71 Å, and lies on a site of Ir, which in the perfect crystal has 12 neighbours at a mean 2.71 Å.", "nearest_atoms_Å": ["Ga 0.00 0.00 0.00", "Ir 1.92 1.92 0.00", "Ir 1.92 0.00 1.92", "Ir 1.92 0.00 -1.92", "Ir -1.92 1.92 0.00", "Ir -1.92 -1.92 0.00", "Ir 0.00 -1.92 -1.92", "Ir -1.92 0.00 1.92", "Ir 0.00 1.92 1.92", "Ir 0.00 -1.92 1.92", "Ir 1.92 -1.92 0.00", "Ir -1.92 0.00 -1.92", "Ir 0.00 1.92 -1.92"]}, "Bader_charges_and_volumes_in_PBEsol": "Ga +0.86 e and 9.7 Å³", "elastic_dipole_eV": {"PBEsol": [0.0, 0.0, 0.0, 0.0, 0.0, 0.0], "r²SCAN": [-0.1, -0.1, -0.1, 0.0, 0.0, 0.0], "RPBE": [0.5, 0.5, 0.5, 0.0, 0.0, 0.0]}, "relaxation_volume_Å3": {"PBEsol": 0.0, "r²SCAN": -0.1, "RPBE": 0.3}, "slopes_of_the_formation_energy": {"meV_per_%_of_biaxial_strain": {"(1 1 1)": {"PBEsol": -1, "r²SCAN": 2, "RPBE": -8}}, "meV_per_%_of_strain_under_uniaxial_stress": {"[1 0 0]": {"PBEsol": 0, "r²SCAN": 1, "RPBE": -2}}}, "agreement_of_the_methods": "Each of the defect's volumes and slopes has 3 methods. Of the 1 that aren't close to zero, they differ on the sign of 1 (the biaxial slope for the defect on (1 1 1)), and their range is a median 126% of the largest size. With PBEsol on 8×8×8 k-points, the relaxation volume of the defect is 0.0 Å³ against 0.0, which differs by 0% of the host's volume per atom. Its dipole's components change by up to 0.0 eV and its principal values by 0.0, of at most 0.0.", "series_in_PBEsol": {"hydrostatic_pressure": {"volume_change_%": [-1.5, 0.0, 1.5], "pressure_GPa": [6.04, 0.0, -5.57], "defect": {"change_in_formation_energy_meV": [-3, 0, -4], "mean_distance_from_Ga_to_its_12_nearest_Ir_Å": [2.696, 2.713, 2.729]}}, "biaxial_strain_on_(1 1 1)": {"strain_%": [-2.0, -1.0, 0.0, 1.0, 2.0], "stress_GPa": [-19.63, -9.21, 0.0, 8.11, 15.22], "volume_change_per_unit_strain": 1.49, "defect": {"change_in_formation_energy_meV": [-48, -11, 0, -12, -48], "mean_distance_from_Ga_to_its_12_nearest_Ir_Å": [2.683, 2.698, 2.713, 2.729, 2.746]}}, "uniaxial_stress_along_[1 0 0]": {"strain_%": [-1.0, 0.0, 1.0], "stress_GPa": [-5.1, 0.0, 4.96], "volume_change_per_unit_strain": 0.43, "defect": {"change_in_formation_energy_meV": [-5, 0, -6], "mean_distance_from_Ga_to_its_12_nearest_Ir_Å": [2.708, 2.713, 2.717]}}}, "run_times": ["PBEsol relaxation, in the DFT code (108 atoms): 43 s on 32 vCPUs (Intel Xeon).", "PBEsol relaxation and search for lower states of the perfect supercell, in the DFT code, 2 runs (108 atoms): 84 to 105 s each on 32 vCPUs (AMD EPYC).", "PBEsol relaxation and search for lower states, in the DFT code, 2 runs (108 atoms): 294 to 322 s each on 32 vCPUs (AMD EPYC, Intel Xeon).", "PBEsol relaxations and searches for lower states under strain of the perfect supercell, in the DFT code, 3 runs (108 atoms): 140 to 717 s each on 32 vCPUs (AMD EPYC).", "PBEsol relaxations and searches for lower states under strain, in the DFT code, 3 runs (108 atoms): 427 to 2,061 s each on 32 vCPUs (AMD EPYC, Intel Xeon).", "r²SCAN relaxation and search for lower states of the perfect supercell, in the DFT code (108 atoms): 157 s on 32 vCPUs (AMD EPYC).", "r²SCAN relaxation and search for lower states, in the DFT code (108 atoms): 882 s on 32 vCPUs (Intel Xeon).", "RPBE relaxation and search for lower states of the perfect supercell, in the DFT code (108 atoms): 80 s on 32 vCPUs (AMD EPYC).", "RPBE relaxation and search for lower states, in the DFT code (108 atoms): 416 s on 32 vCPUs (Intel Xeon)."]}